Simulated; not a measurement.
{"formula": "K3GaSe3", "space_group": "C2/m", "property": "relaxed structure and formation energy", "method": {"name": "r²SCAN+rVV10", "program": "dft"}, "notes": ["A learned potential took the relaxation's first steps, and DFT finished it. No distortion of lower symmetry was looked for, except any that an order of spins or orbitals brings, so the crystal may be unstable against one.", "The hull is built from a list of measured and predicted phases of these elements, in the same method. Most of those were relaxed by a learned potential and then loosely by DFT, which in a few left the potential's cell as it was.", "A label such as K1 counts that element's sites, in the structure's order.", "The formation energy is relative to bcc K, α-Ga and trigonal Se.", "The gap in r²SCAN+rVV10 is typically 20 to 30% too narrow, by our tests."], "values": {"formation_energy_eV_per_atom": -1.262, "energy_above_hull_meV_per_atom": 0, "cohesive_energy_eV_per_atom": 3.25, "band_gap_eV": 2.62, "gap_is_direct": false, "least_direct_gap_eV": 2.75, "density_g_per_cm3": 3.19, "volume_Å3_per_atom": 31.54, "magnetic_order": "none", "dimensions_of_bonding": 3, "is_polar": false, "nearest_neighbours_Å": {"Ga–Se": 2.36, "K–Se": 3.12}, "neighbours": {"K1": "6 Se (2 at 3.22, 2 at 3.41 and 2 at 3.42 Å) [KSe₆ octahedron, angles 71 to 102°]", "K2": "6 Se (2 at 3.28, 2 at 3.37 and 2 at 3.67 Å) and 2 Ga at 3.63 Å", "K3": "5 Se (1 at 3.12, 2 at 3.31 and 2 at 3.44 Å) and 1 K at 3.19 Å", "Ga": "4 Se (2 at 2.36 and 2 at 2.48 Å) [GaSe₄ tetrahedron, angles 92 to 115°]", "Se1": "2 Ga at 2.48 Å (88° apart) and 5 K (1 at 3.12, 2 at 3.41 and 2 at 3.67 Å)", "Se2": "1 Ga at 2.36 Å and 6 K at 3.22 to 3.44 Å"}, "shortest_distances_of_other_pairs_Å": {"Ga–Ga": 3.44}, "lowest_mixture_of_other_formulas": [{"formula": "K5GaSe4", "space_group": "Pbca", "share_of_atoms": 0.714, "formation_energy_eV_per_atom": -1.296, "structure_is_from": "the Materials Project"}, {"formula": "KGaSe2", "space_group": "C2/c", "share_of_atoms": 0.286, "formation_energy_eV_per_atom": -1.13, "structure_is_from": "Alexandria"}], "energy_above_that_mixture_meV_per_atom": -13}, "structure": {"cell": {"a": 8.806, "b": 13.231, "c": 7.727, "beta": 101.24}, "sites": [["K", "4g", 0, 0.176, 0], ["K", "4h", 0, 0.2419, 0.5], ["K", "4i", 0.3946, 0, 0.1464], ["Ga", "4i", 0.1717, 0, 0.6508], ["Se", "4i", 0.1049, 0, 0.3239], ["Se", "8j", 0.2032, 0.3517, 0.2235]], "relaxed_in": "r²SCAN+rVV10", "before_relaxation": {"source": "a calculated one from the Alexandria database", "space_group": "C2/m", "cell": {"a": 8.912, "b": 13.604, "c": 7.9, "beta": 101.4}, "sites": [["K", "4g", 0, 0.1776, 0], ["K", "4h", 0, 0.2412, 0.5], ["K", "4i", 0.3928, 0, 0.1471], ["Ga", "4i", 0.172, 0, 0.6494], ["Se", "4i", 0.1045, 0, 0.3254], ["Se", "8j", 0.2024, 0.3539, 0.2246]]}}, "notes_on_the_results": {"notes": ["Through its 4 Se, Ga shares an edge with 1 Ga. That count leaves out K.", "Another structure of this formula, one from the Materials Project in space group P2_1/c, lies 4 meV per atom below the crystal, which counts as a tie, and its volume is about 4% smaller.", "No moments survive from a start with parallel spins.", "The band gap is indirect, from the zone-boundary point k = (0, 1, 0) to Γ. The least direct gap lies at Γ. Here k is in the reciprocal axes of the conventional cell."], "on_the_method": {"known_error": "On compounds with a large volume per atom in our tests, it missed measured formation enthalpies by 0.06 eV per atom and volumes by 1.7% on average. Its competing phases and elements may have used any of our builds. Put on one zero, their energies agreed within 0.13 meV per atom in nine of ten, but about one magnetic run in fifty ended in another state."}}, "run_times": {"relaxation_and_ground_state": ["The learned potential PET-MAD, first guess at the structure, which DFT may not use (14 atoms): 7 s on 4 vCPUs (AMD EPYC).", "r²SCAN+rVV10 single point, 2 runs (14 atoms): 13 s (3×3×3 k-mesh, spin-polarised) and 14 s (96 k-points) on 16 vCPUs (Intel Xeon).", "r²SCAN+rVV10 relaxation (14 atoms, 3×3×3 k-mesh, 5 steps): 11 s on 16 vCPUs (Intel Xeon).", "r²SCAN+rVV10 single point with band energies (14 atoms, 3×3×3 k-mesh, bands at 44 k-points): 8 s on 16 vCPUs (Intel Xeon).", "r²SCAN+rVV10 single point with band energies (14 atoms, 3×3×3 k-mesh, bands at 10 k-points): 18 s on 4 vCPUs (Intel Xeon).", "Together these used 14 vCPU-minutes."]}}